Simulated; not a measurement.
{"formula": "Mg6Pt5Cu", "space_group": "P2/m", "property": "orbital make-up of the electronic states", "method": {"name": "r²SCAN, with Löwdin's projections of the states", "program": "our DFT code", "known_error": "In our tests on 61 crystals, our DFT code and VASP agreed within 0.05 eV on a centre and 1 point on a share nine times in ten, but another choice of orbitals often changes a share by 10 to 60% of itself, and typically moves a centre by 0.1 eV, or by 0.3 for an early metal's d and 0.7 for a metal's p."}, "notes": ["Our DFT code projects the states on free atoms' orbitals, made orthogonal by Löwdin's method, and our own script averages over energy, so counts and shares are approximate.", "A shell's centre is the mean energy of the middle 80% of its filled states, over all its element's atoms, and its marks are the means around their 10% and 90% points. Its count includes its share of the bonds, so a formally empty shell has one too.", "Energies are from the Fermi level, and states are counted down to −12 eV. A shell may have gaps between its marks, so its centre is a mean and needn't be a level. Weight in a distant band can pull a mark far out, and the centre too.", "Densities of states are of both spins, and are converged to about 5%, except beside narrow peaks and in dips. Those at the Fermi level are averaged over about 0.1 eV, so beside a steep edge they take in its tail.", "These states are calculated without spin–orbit coupling, which would split Pt 5d."], "caution": "Some of these results are doubtful; see the notes after them.", "structure": {"cell": {"a": 4.598, "b": 5.917, "c": 6.888, "beta": 99.05}, "sites": [["Mg", "2i", 0, 0.2478, 0], ["Mg", "4o", 0.3203, 0.2492, 0.6612], ["Pt", "1d", 0.5, 0, 0], ["Pt", "2m", 0.1757, 0, 0.3291], ["Pt", "2n", 0.178, 0.5, 0.3227], ["Cu", "1e", 0.5, 0.5, 0]], "relaxed_in": "r²SCAN", "starting_structure": "a calculated one from the Alexandria database"}, "values": {"filled_shells": {"Pt 5d": {"electrons_per_atom": 9.4, "centre_eV": -3.43, "lower_mark_eV": -5.0, "upper_mark_eV": -2.0}, "Cu 3d": {"electrons_per_atom": 9.8, "centre_eV": -3.06, "lower_mark_eV": -4.0, "upper_mark_eV": -2.3}}, "states_at_the_fermi_level_per_eV_per_atom": 0.22, "mean_states_per_eV_per_atom_in_ranges_from_the_fermi_level": {"−1.5 to 0 eV": 0.27, "−0.3 to 0 eV": 0.23, "0 to 0.3 eV": 0.25, "0 to 1.5 eV": 0.28}, "shares_at_the_fermi_level_percent": {"Pt 5d": 22, "Cu 3d": 3, "the rest": 75}, "states_at_the_fermi_level_per_eV_per_atom_of_its_element": {"Pt 5d": 0.12, "Cu 3d": 0.068}}, "ground_state": {"method": "r²SCAN", "program": "our DFT code", "energy_above_hull_meV_per_atom": 16, "magnetic_order": "none"}, "notes_on_the_results": {"notes": ["Within 1.5 eV of the Fermi level the density of states, per eV and atom and averaged over about 0.1 eV, is highest (0.39) at the lower end of that range. Within 1.5 eV of the Fermi level it is lowest (0.22) at the Fermi level.", "The rest of the states lies in shells that aren't named, such as most elements' outer s, or in no orbital, as between the atoms. At the Fermi level it is so large that the named shells are a poor description. Most metals' empty p shells aren't projected on, so their neighbours' counts and shares take in part of that weight."]}, "run_times": {"this_property": ["Our DFT code, r²SCAN single point with density of states (12 atoms, 240 k-points, 1,650-point k-mesh for the density of states): 45 s on 16 vCPUs (AMD EPYC)."]}}